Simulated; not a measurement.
{"formula": "PaHBr2", "space_group": "R3m", "property": "relaxed structure and formation energy", "method": {"name": "r²SCAN+rVV10", "program": "dft", "known_error": "On compounds of Pa to Cm in our tests, with or without rVV10, it missed over 50 measured formation enthalpies by 0.07 to 0.08 eV per atom and 147 volumes by 2.2% on average. Its competing phases and elements may have used any of our builds. Put on one zero, their energies agreed within 0.13 meV per atom in nine of ten, but about one magnetic run in fifty ended in another state."}, "notes": ["A learned potential took the relaxation's first steps, and DFT finished it. No distortion of lower symmetry was looked for, except any that an order of spins or orbitals brings, so the crystal may be unstable against one.", "The values with spin–orbit coupling rest on a further run, with no atom moved and the spins started along c. All the others leave it out. With Pa to Cm we haven't tested the coupling's effect on the formation energy against measurement, and it can differ much between functionals and between programs.", "The hull is built from a list of measured and predicted phases of these elements, in the same method. Most of those were relaxed by a learned potential and then loosely by DFT, which in a few left the potential's cell as it was.", "In our tests the cohesive energies of Th to Cm missed by up to 1 eV per atom.", "The formation energy leaves out zero-point energy, which matters with so much hydrogen.", "A label such as Br1 counts that element's sites, in the structure's order.", "The formation energy is relative to tetragonal Pa, H₂ molecules and solid Br₂.", "Few compounds of Pa have been made, so a missing competing phase is likelier than usual.", "A partly filled 5f shell has several states in r²SCAN, and a calculation can end in one that is up to 0.1 eV per atom above the lowest, with another gap and another ranking of the magnetic orders. In our tests, r²SCAN's volumes for metals with moments on uranium, plutonium or americium ran from 6% too small to 15% too large.", "Protactinium has no stable isotope, so this crystal is radioactive.", "Without a U, r²SCAN+rVV10 can turn an insulating oxide or halide with moments into a metal.", "r²SCAN+rVV10 can give a metal moments that are too large, or that the real one lacks, and can choose the wrong order."], "caution": "Some of these results are doubtful; see the notes after them.", "values": {"formation_energy_eV_per_atom": -1.279, "energy_above_hull_meV_per_atom": 0, "cohesive_energy_eV_per_atom": 4.32, "band_gap_eV": 0.0, "states_at_fermi_level_per_eV_per_atom": 0.05, "unenhanced_sommerfeld_coefficient_mJ_per_K2_per_mol_of_atoms": 0.11, "density_g_per_cm3": 7.0, "volume_Å3_per_atom": 23.23, "magnetic_order": "ferromagnetic", "kind_of_order_is_decided_in_this_method": false, "net_moment_μB_per_formula_unit": 2.0, "formation_energy_with_spin_orbit_eV_per_atom": -1.261, "band_gap_with_spin_orbit_eV": 0.0, "states_at_fermi_level_with_spin_orbit_per_eV_per_atom": 0.05, "dimensions_of_bonding": 2, "is_polar": true, "nearest_neighbours_Å": {"Pa–H": 2.22, "Pa–Br": 3.02}, "neighbours": {"Pa": "3 H at 2.22 Å and 6 Br at 3.02 Å [PaH₃Br₆ tricapped trigonal prism]", "H": "3 Pa at 2.22 Å", "Br1": "3 Pa at 3.02 Å", "Br2": "3 Pa at 3.02 Å"}, "shortest_distances_of_other_pairs_Å": {"Pa–Pa": 3.85}, "lowest_mixture_of_other_formulas": [{"formula": "PaH2Br2", "space_group": "R-3m", "share_of_atoms": 0.625, "formation_energy_eV_per_atom": -1.131, "structure_is_from": "Alexandria"}, {"formula": "PaBr3", "space_group": "Cmcm", "share_of_atoms": 0.333, "formation_energy_eV_per_atom": -1.637, "structure_is_by_analogy": true}, {"formula": "Pa", "share_of_atoms": 0.042}], "energy_above_that_mixture_meV_per_atom": -27}, "structure": {"cell": {"a": 3.852, "c": 21.693}, "sites": [["Pa", "3a", 0, 0, 0], ["H", "3a", 0, 0, 0.3333], ["Br", "3a", 0, 0, 0.5724], ["Br", "3a", 0, 0, 0.7609]], "relaxed_in": "r²SCAN+rVV10", "before_relaxation": {"source": "a calculated one from the Alexandria database", "space_group": "Cm", "cell": {"a": 6.684, "b": 3.858, "c": 8.015, "beta": 105.38}, "sites": [["Pa", "2a", 0, 0, 0], ["H", "2a", 0.3333, 0, 0], ["Br", "2a", 0.5823, 0, 0.7345], ["Br", "2a", 0.7511, 0, 0.2655]]}}, "notes_on_the_results": {"notes": ["The states at the Fermi level are averaged over about 0.1 eV. Its bands overlap so little that this average may be what gives it most of them, so they and the Sommerfeld coefficient are only rough.", "The crystal's relaxation began in space group Cm with 4 atoms in the primitive cell, and ended within 0.03 Å of the higher symmetry of space group R3m.", "Through its 3 H and 6 Br, Pa shares faces with 6 Pa.", "The strongest bonds, judged by their lengths, form layers, and the shortest contact between those is Br–Br at 3.85 Å.", "Another structure of this formula, one from Alexandria in space group P6_3/mmc, is level with the crystal, and has nearly the same volume.", "The moments on protactinium are the spins alone, without the orbital moment, which opposes the spin and is usually as large or larger. The real moments on protactinium, and their order, may be quite different, and in many such metals they vanish.", "The magnetic order is undecided, since the lowest states are too close to rank with confidence.", "Any gap is under 0.05 eV, as the valence and conduction bands touch or nearly do. DFT can miss strong correlation in the 5f bands of protactinium, so the real states at the Fermi level may be quite different.", "With spin–orbit coupling it has no gap, as the valence and conduction bands, of both spins together, touch. Without it there is none, as they touch."]}, "run_times": {"relaxation_and_ground_state": ["The learned potential PET-MAD, first guess at the structure, which DFT may not use (4 atoms): 11 s on 4 vCPUs (Intel Xeon).", "r²SCAN+rVV10 single point, 6 runs (4 atoms): from 9 s (108 k-points, spin-polarised) to 18 s (400 k-points, spin-polarised, light settings) on 4 vCPUs, summing to 88 s.", "r²SCAN+rVV10 single point, 5 runs (spin-polarised, light settings): from 5 s (8 atoms, 144 k-points) to 13 s (16 atoms, 72 k-points) on 16 vCPUs (AMD EPYC), summing to 42 s.", "r²SCAN+rVV10 relaxation, 4 runs (spin-polarised): from 16 s (8 atoms, 240 k-points, 5 steps) to 55 s (8 atoms, 1,156 k-points, 4 steps) on 16 vCPUs (AMD EPYC), summing to 2.1 min.", "r²SCAN+rVV10 single point with band energies, 4 runs (4 atoms, 2,312 k-points, spin-polarised): from 31 s (bands at 14 k-points) to 37 s (bands at 836 k-points) on 16 vCPUs (AMD EPYC), summing to 2.3 min.", "r²SCAN+rVV10 single point with density of states (4 atoms, 1,728 k-points, spin-polarised): 13 s on 16 vCPUs (AMD EPYC).", "r²SCAN+rVV10+SOC single point with density of states (4 atoms, 1,728 k-points): 30 s on 16 vCPUs (AMD EPYC).", "r²SCAN+rVV10+SOC single point with band energies (4 atoms, 1,728 k-points, bands at 11 k-points): 21 s on 16 vCPUs (AMD EPYC).", "Together these used 1.8 vCPU-hours."]}}